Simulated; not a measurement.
{"formula": "WSe2", "space_group": "R3m", "property": "point defect", "of": {"defect": "Ni on W's site"}, "method": {"name": "HSE06 supercell at one k-point, with the atoms held where r²SCAN+rVV10 left them after a search in PBEsol, and corrected for its size", "program": "VASP 6.6.1, with our DFT code for the band gap and the permittivities, our DFT code for the step to the valence-band top, and pydefect 0.10.1 for the correction", "known_error": "Twelve levels of V to Ni in five semiconductors, none an oxide or halide, lay 0.2 eV too near the valence band on average and up to 0.75. Any check of this hybrid's levels against measurement, here or in the notes, used r²SCAN's step from the supercell's highest filled level to the valence-band top. None was repeated with the hybrid's own step, which is used here. That step is calculated in our DFT code, and is taken to be the same in VASP."}, "notes": ["Charges from +4 to −4 were calculated, in a supercell of 48 atoms whose images lie 10.1 Å apart. There, at one mean-value k-point, away from Γ, VASP relaxed 51 defect structures with PBEsol, and then, with r²SCAN+rVV10, the best at each charge that the defect held. A relaxation stops, often at its first step in the second functional, once it is predicted to gain under 4 meV more in the first or 8 meV in the second, and that gain is counted. One that runs out of steps may have up to 50 meV left. The size correction (after Kumagai and Oba) uses a static permittivity of 6.3 to 14.6 by axis.", "Only the nearest neighbours are listed, so longer bonds may be left out.", "The remaining notes are on the crystal's structure and ground state.", "The gap in r²SCAN+rVV10 is typically 20 to 30% too narrow, by our tests.", "With spin–orbit coupling a gap in r²SCAN+rVV10 is usually too narrow, so it needn't be nearer the real one than the gap without."], "caution": "Some of these results are doubtful; see the notes after them.", "structure": {"cell": {"a": 3.302, "c": 19.741}, "sites": [["W", "3a", 0, 0, 0], ["Se", "3a", 0, 0, 0.2491], ["Se", "3a", 0, 0, 0.4177]], "relaxed_in": "r²SCAN+rVV10", "starting_structure": "a calculated one from the Alexandria database"}, "values": {"host_band_gap_eV": 1.54, "stable_charges": null, "transition_levels": [{"charges": "+1/0", "above_valence_band_eV": null, "below_conduction_band_eV": null}, {"charges": "0/-1", "above_valence_band_eV": 0.71, "below_conduction_band_eV": 0.83}, {"charges": "-1/-2", "above_valence_band_eV": 1.07, "below_conduction_band_eV": 0.47}, {"charges": "-2/-3", "above_valence_band_eV": 1.5, "below_conduction_band_eV": 0.04}]}, "ground_state": {"method": "r²SCAN+rVV10", "program": "our DFT code", "energy_above_hull_meV_per_atom": 0, "magnetic_order": "none"}, "notes_on_the_results": {"notes": ["VASP then ran HSE06 on seven of the defect's structures and on the perfect cell, with the atoms held. Those are the states that were stable in r²SCAN or might become so, with any other spin that lay lowest in PBEsol but that neither of the two could hold, and the hybrid hasn't tested any other charge. The valence-band top is the perfect cell's highest level, moved by HSE06's own step from its k-point to the true top, and the gap of 1.5 eV is HSE06's by our DFT code. These values leave out spin–orbit coupling, which narrows the ground state's gap by 0.15 eV. The step from the perfect cell's highest filled level to the valence-band top is 0.49 eV, by two HSE06 runs in our DFT code on r²SCAN+rVV10's structures: the perfect supercell at its one k-point, and the crystal's own cell on a k-mesh. Having only one k-point shifts that level, usually downwards through the exact exchange, and counting the step from it cancels that error.", "The level (0/−1) lies 0.71 eV above the valence-band top and 0.83 eV below the conduction-band bottom. (−1/−2) lies 1.07 eV above the valence-band top and 0.47 eV below the conduction-band bottom. (−2/−3) lies 1.50 eV above the valence-band top and 0.04 eV below the conduction-band bottom.", "At a charge of −2, it has 5 Se at 2.31 to 2.48 Å, where W had 6 Se at 2.53 Å (of which 1 Se is now 3.41 Å away), and lies 0.7 Å off the site. At a charge of −3, with one unpaired electron and 30% of the atoms' spin on one Ni, it has 5 Se at 2.31 to 2.58 Å and 2 W at 2.81 Å, where W had 6 Se at 2.53 Å (of which 1 Se is now 3.43 Å away), and lies 0.7 Å off the site. At a charge of −1, with one unpaired electron and 52% of the atoms' spin on two W, it has 5 Se at 2.32 to 2.49 Å and 2 W at 2.83 Å, where W had 6 Se at 2.53 Å (of which 1 Se is now 3.44 Å away), and lies 0.7 Å off the site. At a charge of 0, with two unpaired electrons and 76% of the atoms' spin on four W, it has 5 Se at 2.31 to 2.51 Å, where W had 6 Se at 2.53 Å (of which 1 Se is now 3.40 Å away), and lies 0.6 Å off the site. At a charge of +1, with one unpaired electron and 68% of the atoms' spin on two W, it has 5 Se at 2.32 to 2.53 Å, where W had 6 Se at 2.53 Å (of which 1 Se is now 3.40 Å away), and lies 0.6 Å off the site.", "Where Ni has a partly filled d or f shell, its levels are less sure, since its structures and spins come from semilocal functionals, and a hybrid too can misplace such a shell. That near the conduction-band bottom, and at so high a charge, (−2/−3) may not lie in the gap at all, given the error of the correction for the cell's size.", "In r²SCAN another spin lay about as low at a charge of 0, −1 and −2. The hybrid may not have been run with that spin, so such a charge may be more stable than it seems here.", "With two or more holes, this defect may have a lower structure than the search found, since the atoms around it can then bond or move in more ways than were tried. So the values that this is likeliest to change aren't given, and the others are for the structures that were found."]}, "run_times": {"this_property": ["Our DFT code, r²SCAN single point, 2 runs (3 atoms): 5 s (196 k-points) and 8 s (722 k-points) on 4 vCPUs (AMD EPYC).", "Our DFT code, r²SCAN single point with band energies, 4 runs (3 atoms): from 5 s (196 k-points, bands at 26 k-points) to 8 s (196 k-points, bands at 112 k-points) on 4 vCPUs (AMD EPYC), summing to 24 s.", "Our DFT code, HSE06 single point with band energies (3 atoms, 256 k-points, bands at 4 k-points): 21 s on 16 vCPUs (AMD EPYC).", "Our DFT code, r²SCAN DFPT Γ-point phonons, permittivity and Born charges with their ground state (3 atoms, 256 k-points, further k-points of its own for the field's response): 15 s on 4 vCPUs (AMD EPYC).", "pydefect, finite-size charge corrections, 67 runs: 2 to 4 s each on 4 vCPUs, summing to 2.8 min.", "Our DFT code, HSE06 single point of the perfect supercell for the step to the valence-band top (48 atoms, 1 k-point): 23 s on 16 vCPUs (Intel Xeon).", "Our DFT code, HSE06 single point with band edges for the step to the valence-band top (3 atoms, 324 k-points): 14 s on 16 vCPUs (Intel Xeon).", "Its runs, timed or not, include those on the perfect crystal, and the semilocal search for the defect's structures."]}}